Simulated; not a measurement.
{"formula": "(NH4)2TiF6", "space_group": "P-3m1", "property": "spin–orbit splittings at the band edges", "method": {"name": "r²SCAN with spin–orbit coupling", "program": "dft", "known_error": "In our tests on 11 semiconductors with no atom heavier than tellurium, r²SCAN's split-off energies were typically 5% under the measured ones (in Carrier and Wei, arXiv:cond-mat/0403409), while its gaps are usually too narrow, and its spin splittings have had only one test against measurement (Sakano et al., arXiv:1205.3005)."}, "notes": ["The bands, and so the gap, were made self-consistent with spin–orbit coupling, with no atom moved.", "The crystal has an inversion, which with time reversal keeps every level twofold, so no band's spins are split.", "The remaining notes are on the crystal's structure and ground state.", "In a crystal of molecules, the gap in r²SCAN+rVV10 was typically 35 to 45% narrower than by G₀W₀ in our tests."], "structure": {"cell": {"a": 5.857, "c": 4.62}, "sites": [["N", "2d", "1/3", "2/3", 0.3023], ["H", "2d", "1/3", "2/3", 0.0811], ["H", "6i", 0.2388, 0.7612, 0.3791], ["Ti", "1a", 0, 0, 0], ["F", "6i", 0.1521, 0.8479, 0.7704]], "relaxed_in": "r²SCAN+rVV10", "starting_structure": "a measured one from the Crystallography Open Database"}, "values": {"r²SCAN_gap_without_the_coupling_eV": 5.52, "r²SCAN_gap_with_the_coupling_eV": 5.51, "valence_top_at": "Γ", "conduction_bottom_at": "Γ", "valence_spin_splitting_meV": 0, "valence_spin_splitting_coefficient_α_eV_Å": 0, "conduction_spin_splitting_meV": 0, "conduction_spin_splitting_coefficient_α_eV_Å": 0}, "ground_state": {"method": "r²SCAN+rVV10", "program": "dft", "energy_above_hull_meV_per_atom": 0, "magnetic_order": "none"}, "notes_on_the_results": {"notes": ["Without the coupling, the conduction edge at Γ has three levels within 77 meV. With it, the second pair of levels there lies 69 meV higher than the first, and the third 95 meV higher. The closest fit to one threefold level has a split-off energy of 35 meV. That doesn't count as a value, since unrelated levels can fit so small an energy by chance.", "Without the coupling, the valence edge isn't a threefold level that lies clear of the other bands, so it gets no split-off energy."]}, "run_times": {"this_property": ["r²SCAN single point, 2 runs (17 atoms): 7 s (80 k-points) and 11 s (384 k-points) on 4 vCPUs (AMD EPYC).", "r²SCAN single point with band energies, 2 runs (17 atoms, 80 k-points): 8 s (bands at 3 k-points) and 10 s (bands at 68 k-points) on 4 vCPUs (AMD EPYC).", "r²SCAN+SOC single point with band energies (17 atoms, 80 k-points, with a search for the band edges over many further k-points): 7 s on 16 vCPUs (AMD EPYC).", "Together these used 4.3 vCPU-minutes."]}}